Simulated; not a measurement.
{"what": "The passage of one Sb atom through monolayer h-BN with a single B vacancy whose 3 rim atoms are replaced by O.", "series": ["Metals through monolayer h-BN with a single B vacancy whose 3 rim atoms are replaced by O (the metal changes)", "Sb through openings in monolayer h-BN (the opening changes)"], "method": "Plane-wave PAW DFT in our DFT code, with a smooth cutoff about 540 eV, Gaussian smearing of 0.01 eV, a dipole correction and a search for lower electronic states at each minimum and top. Structures, and every value that names no other method, are from r²SCAN+rVV10 on Γ alone, at its own lattice constant. The values of HSE06+rVV10, rev-vdW-DF2, RPBE are single points at those structures, and not their own minima or saddles. HSE06's rVV10 has our DFT code's own fitted damping. RPBE has no dispersion. The periodic cell is neutral, with one guest, and the sheet free-standing, with no substrate, metal film or field. Energies are static, with no zero-point or thermal terms, and with collinear spin and no spin–orbit coupling.", "search": "The learned potential PET-MAD-S 1.6 proposed the structures: it dropped the atom on up to ten spots of each face (or of one, where they're alike) and put it at 16 random places in the sheet, all within 2.3 Å of the defect's middle, and relaxed 14 ways through, of which 1 had its minima relaxed in DFT. The minima and tops given here were then relaxed in r²SCAN+rVV10, with every atom free and the cell fixed, the tops by a climbing elastic band. The atom was also dropped into the widest channel in r²SCAN+rVV10 itself. The path is the lowest over all those hops, which may be joined through copies by symmetry. Hops that looked far lower than the highest weren't climbed. No path was tried on which the atom stays behind in place of one of the sheet's, so a lower route may exist.", "lab_check": "The barriers are unchecked, as we found no measured one for a metal's passage through a known opening. Against related measurements, mostly on supported sheets or bulk crystals, r²SCAN+rVV10 missed two of our marks. Taking a top under the free atom's energy plus 0.3 eV as passable, it gave 4 of 5 reported outcomes (3 of them inferred with DFT's help), but not the only one that was blocked, Au at bilayer silica. For K on graphene it gave a binding 46% (0.46 eV) stronger, and a height just over 7% lower, than those on graphite, against marks of 25% and 7%. It met our marks on 6 bond lengths in graphene's holes (1.2% off on average; 4 are EXAFS fits of N-doped carbon powders) and on adatoms' sites and magnetism (5 of 6 right, but not Co's site).", "known_errors": "The search can miss a lower path or minimum. A second one, with other random starts and twice the effort, moved 5 of 58 random cases' barriers by over 0.1 eV: one down by 0.4 eV (53%), and four up by 8 to 14%. Another learned potential led DFT to a barrier over 0.1 eV lower in 2 of 27 (by 4 to 5%), and to such a deeper minimum in 1 of 28 (by 7% of its binding). Cells about twice as large moved 10 barriers by 0.05 eV on average (1.5% of their mean, but 45% of the smallest), and their binding energies by up to 7%, though the cases that depend most on the k-mesh weren't among them. In 4 cases VASP, on the same structures, differed by up to 0.02 eV in the barrier (at most 8%) and up to 0.13 eV in the binding energy (29% of that one).", "definitions": "A minimum counts if the guest has pulled none of the sheet's atoms from its place and lies within 3.1 Å of the defect's axis, or else only where no other was found. A landing is the lowest such one that an atom dropped from that side relaxed into, which can lie within the sheet, or at which the proposed paths stopped at over 0.5 Å from the middle on that side, if the way from there has the same top. A barrier is the path's top over that landing, so it leaves out the energy to get away again afterwards. The binding energy is the free atom's and the empty sheet's, less that of the deepest minimum that counts, which needn't lie on the path. A height is over the sheet's middle plane, as that lies about the atom. The solid metal is rhombohedral Sb.", "empty_sheet": {"cell": "O3B35N33", "unstrained_lattice_constant_A": 2.499, "faces_are_alike": true, "widest_straight_channel_radius_to_the_nuclei_A": 1.54, "buckling_A": 0.01, "cell_moment_muB": {"r²SCAN+rVV10": 0.0, "HSE06+rVV10": 0.0, "rev-vdW-DF2": 0.0, "RPBE": 0.0}, "highest_filled_and_lowest_empty_level_from_the_upper_vacuum_eV": {"r²SCAN+rVV10": [-6.14, -0.83], "HSE06+rVV10": [-6.69, -1.02]}, "about": "This is the lowest form that was found from starts near the plain cut. One whose atoms have hopped to other sites could be lower.", "largest_move_as_the_opening_relaxed_A": 0.1}, "free_atom_moment_muB": {"r²SCAN+rVV10": 3.0, "HSE06+rVV10": 3.0, "rev-vdW-DF2": 3.0, "RPBE": 3.0}, "outcome": "In r²SCAN+rVV10 the cell's moment is 3 μB at the upper landing and 1 at the top, so the barrier assumes that the spin changes freely on the way.", "energies": {"barrier_from_above_eV": {"r²SCAN+rVV10": 5.35, "HSE06+rVV10": 5.32, "rev-vdW-DF2": 4.84, "RPBE": 5.05}, "binding_energy_eV": {"r²SCAN+rVV10": 0.19, "HSE06+rVV10": 0.19, "rev-vdW-DF2": 0.19, "RPBE": -0.11}, "top_over_the_free_atom_eV": {"r²SCAN+rVV10": 5.16, "HSE06+rVV10": 5.13, "rev-vdW-DF2": 4.64, "RPBE": 5.16}, "deepest_minimum_over_the_solid_metal_eV": {"r²SCAN+rVV10": 2.6}, "top_over_the_solid_metal_eV": {"r²SCAN+rVV10": 7.95}, "deepest_minimum_over_an_adatom_on_the_perfect_sheet_eV": {"r²SCAN+rVV10": -0.03, "HSE06+rVV10": -0.02, "rev-vdW-DF2": -0.02, "RPBE": 0.0}, "top_over_an_adatom_on_the_perfect_sheet_eV": {"r²SCAN+rVV10": 5.32, "HSE06+rVV10": 5.31, "rev-vdW-DF2": 4.82, "RPBE": 5.05}}, "agreement": {"barrier_from_above": "The 4 functionals span 0.51 eV (10% of r²SCAN+rVV10's value), and agree on the sign.", "binding_energy": "The 4 functionals span 0.30 eV (158% of r²SCAN+rVV10's value), and differ in sign.", "top_over_the_free_atom": "The 4 functionals span 0.52 eV (10% of r²SCAN+rVV10's value), and agree on the sign."}, "rates": {"about": "log₁₀ of the passages a second of an atom at the upper landing, by Arrhenius's law with an assumed, and not calculated, attempt frequency of 10¹³ per second. It leaves out getting away on the far side, and the atom's leaving by easier ways.", "at_100_C": {"r²SCAN+rVV10": -59.3, "HSE06+rVV10": -58.9, "rev-vdW-DF2": -52.4, "RPBE": -55.2, "spread_in_decades": 6.9}, "at_400_C": {"r²SCAN+rVV10": -27.1, "HSE06+rVV10": -26.8, "rev-vdW-DF2": -23.2, "RPBE": -24.8, "spread_in_decades": 3.8}}, "landing_from_above": {"height_A": 3.26, "nearest_neighbours_A": {"O": [3.62, 3.62, 3.62]}, "guest_hirshfeld_moment_muB": 2.84, "guest_bader_charge_e": 0.03, "largest_move_of_a_sheet_atom_A": 0.04, "cell_moment_muB": {"r²SCAN+rVV10": 3.0, "HSE06+rVV10": 3.0, "rev-vdW-DF2": 3.0, "RPBE": 3.0}, "highest_filled_and_lowest_empty_level_from_the_upper_vacuum_eV": {"r²SCAN+rVV10": [-5.43, -2.92], "HSE06+rVV10": [-5.74, -2.91]}}, "top_of_the_path": {"height_A": 0.04, "nearest_neighbours_A": {"O": [2.08], "B": [2.14, 2.43]}, "guest_hirshfeld_moment_muB": 0.64, "guest_bader_charge_e": 0.9, "sheet_bonds_opened": ["B–O from 1.37 to 3.00 Å"], "largest_move_of_a_sheet_atom_A": 2.02, "cell_moment_muB": {"r²SCAN+rVV10": 1.0, "HSE06+rVV10": 1.0, "rev-vdW-DF2": 1.0, "RPBE": 1.0}, "highest_filled_and_lowest_empty_level_from_the_upper_vacuum_eV": {"r²SCAN+rVV10": [-4.26, -3.02], "HSE06+rVV10": [-4.71, -2.83]}, "energy_of_bending_the_sheet_alone_eV": 7.85}, "path": {"about": "From above to below, in r²SCAN+rVV10. Energies count from the landing from above, and the images' include the smearing's entropy.", "steps": [{"minimum_eV": 0.0, "height_A": 3.26, "nearest_neighbours_A": {"O": [3.62, 3.62, 3.62]}}, {"hop": "climbed", "top_eV": 5.35, "images_height_A": [3.26, 3.03, 1.78, 0.04, -1.83, -2.09, -2.95, -3.29, -2.46], "images_eV": [0.0, 0.24, 3.01, 5.35, 2.08, 1.92, 0.5, 0.0, 0.7], "images_cell_moment_muB": [3.0, 3.0, 1.0, 1.0, 1.0, 1.0, 3.0, 3.0, 1.0], "its_dips_relaxed": [{"minimum_eV": 0.0, "height_A": -3.26, "nearest_neighbours_A": {"O": [3.62, 3.62, 3.63]}}]}, {"minimum_eV": 0.7, "height_A": -2.46, "nearest_neighbours_A": {"N": [2.37]}}, {"hop": "not climbed, as it looked far lower than the highest"}, {"minimum_eV": 0.0, "height_A": -3.26, "nearest_neighbours_A": {"O": [3.62, 3.62, 3.62]}}], "crosses_this_far_from_the_axis_A": 0.6}, "structures": {"about": "Cartesian positions in Å, from r²SCAN+rVV10, of the guest and of 24 of the sheet's atoms about its way.", "cell": [[14.996, 0.0, 0.0], [-7.498, 12.987, 0.0], [0.0, 0.0, 14.0]], "empty": ["O 1.34 -0.77 0.00", "B -1.22 2.17 0.00", "O 0.00 1.54 0.00", "N -1.25 3.62 0.00", "B 1.27 -2.14 0.00", "N 2.51 -2.89 0.00", "B 2.49 -0.03 0.00", "N 3.76 -0.73 0.00", "B 1.22 2.17 0.00", "N 2.46 1.42 0.00", "B 0.00 4.34 0.00", "N 1.25 3.62 0.00", "B 3.76 -2.17 0.00", "B 3.72 2.15 0.00", "N -3.76 -0.73 0.00", "B -3.76 -2.17 0.00", "N -2.51 -2.89 0.00", "B -2.49 -0.03 0.00", "O -1.34 -0.77 0.00", "B -3.72 2.15 0.00", "N -2.46 1.42 0.00", "B 0.00 -4.30 0.00", "B -1.27 -2.14 0.00", "N 0.00 -2.84 0.00"], "landing_from_above": ["Sb 0.00 -0.01 3.24", "O 1.34 -0.77 -0.04", "B -1.22 2.17 -0.02", "O 0.00 1.54 -0.04", "N -1.25 3.62 0.00", "B 1.27 -2.14 -0.02", "N 2.51 -2.89 0.00", "B 2.49 -0.03 -0.02", "N 3.76 -0.73 -0.01", "B 1.22 2.17 -0.02", "N 2.46 1.42 -0.02", "B 0.00 4.34 0.00", "N 1.25 3.62 0.00", "B 3.76 -2.17 0.00", "B 3.72 2.15 0.00", "N -3.76 -0.73 -0.01", "B -3.76 -2.17 0.00", "N -2.51 -2.89 0.00", "B -2.49 -0.03 -0.02", "O -1.34 -0.77 -0.04", "B -3.72 2.15 0.00", "N -2.46 1.42 -0.02", "B 0.00 -4.30 0.00", "B -1.27 -2.14 -0.02", "N 0.00 -2.84 -0.02"], "top_of_the_path": ["Sb -0.50 -0.39 -0.32", "O 1.45 -0.86 0.89", "B -1.27 2.34 -0.97", "O 0.04 1.89 -1.29", "N -1.27 3.69 -0.48", "B 1.35 -2.27 0.84", "N 2.57 -2.96 0.66", "B 2.48 -0.06 0.31", "N 3.75 -0.75 0.27", "B 1.19 2.23 -0.54", "N 2.35 1.36 -0.12", "B -0.01 4.38 -0.28", "N 1.24 3.64 -0.24", "B 3.79 -2.20 0.42", "B 3.66 2.11 -0.05", "N -3.75 -0.70 -0.53", "B -3.67 -2.13 -0.17", "N -2.44 -2.90 0.17", "B -2.70 0.09 -1.23", "O -1.78 -0.55 -1.96", "B -3.76 2.22 -0.55", "N -2.54 1.58 -1.00", "B 0.04 -4.41 0.68", "B -1.14 -2.30 0.39", "N 0.06 -2.98 0.86"]}, "run_times": ["relaxation with r²SCAN+rVV10 in our DFT code (2 atoms): 4 s on 8 vCPUs (AMD EPYC).", "starting structures, relaxed by the learned potential PET-MAD-S 1.6 (71 atoms): 59 s on 4 vCPUs (AMD EPYC).", "r²SCAN+rVV10 relaxations in our DFT code, with searches for lower electronic states, 9 runs (71 to 72 atoms): 30 to 522 s each on 16 vCPUs (AMD EPYC).", "a search for resting places and paths, by the learned potential PET-MAD-S 1.6 (72 atoms): 1,874 s on 8 vCPUs (AMD EPYC).", "r²SCAN+rVV10 climbing elastic band in our DFT code, with a search for lower electronic states at its top (72 atoms): 1,342 s on 16 vCPUs (AMD EPYC).", "single points in our DFT code, with searches for lower electronic states, by r²SCAN+rVV10, rev-vdW-DF2, RPBE, 4 runs (1 to 72 atoms): 58 to 147 s each on 16 vCPUs (AMD EPYC).", "HSE06+rVV10 single point in our DFT code, started from r²SCAN+rVV10's, with searches for lower electronic states, 4 runs (1 to 72 atoms): 12 to 27 s each on one H200.", "single points in our DFT code, with searches for lower electronic states, by r²SCAN+rVV10 (71 atoms): 92 s on 16 vCPUs (AMD EPYC).", "r²SCAN+rVV10 relaxation of the solid metal in our DFT code (2 atoms): 28 s on 8 vCPUs (AMD EPYC)."]}